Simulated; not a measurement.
{"formula": "BaLa4Cr4TiO15", "space_group": "Cmmm", "property": "orbital make-up of the electronic states", "method": {"name": "r²SCAN+U (U = 1 eV on Cr and 1.4 eV on Ti), with Löwdin's projections of the states", "program": "our DFT code", "known_error": "In our tests on eleven compounds of Cr to Ni, VASP's U, which acts on other orbitals than our DFT code's, gave the d states 1 to 9 points more of the valence edge, in one made the lowest empty state another band's, and moved the d states' centre up by up to 0.4 eV and the anion's p down by up to 0.6 in the five where those were compared, while another choice of orbitals often changes a share by 10 to 60% of itself."}, "notes": ["Our DFT code projects the states on free atoms' orbitals, made orthogonal by Löwdin's method, and our own script averages over energy, so counts and shares are approximate.", "A shell's centre is the mean energy of the middle 80% of its filled states, over all its element's atoms, and its marks are the means around their 10% and 90% points. Its count includes its share of the bonds, so a formally empty shell has one too.", "What a shell has below the lowest energy that is counted, as in the 2s bands of N, O and F, is left out, so its count can be short.", "Energies are from the valence-band top, and states are counted down to −12 eV, or −17 for Ba 5p. A shell may have gaps between its marks, so its centre is a mean and needn't be a level. Weight in a distant band can pull a mark far out, and the centre too.", "The U lowers the filled states of the shell that it acts on and raises the empty ones, so these figures depend on its size.", "The shares of the highest filled and the lowest empty state are means over any states that are degenerate with them. Those within 0.3 eV can differ, since a flatter band nearby can outweigh that state.", "The rest of the states lies in shells that aren't named, such as most elements' outer s, or in no orbital, as between the atoms. Most metals' empty p shells aren't projected on, so their neighbours' counts and shares take in part of that weight.", "The empty d shell of Ba is projected on for the shares, and not for the counts.", "The d shells of Ba and La are wide enough to take in part of the neighbours' states, so their weight in the filled states can be too high.", "The f shell of La is empty in the free atom, so its count is mixed in from other states, and its weight in the filled states depends much on the projection.", "r²SCAN puts the empty f levels of La too low, so their share of the lowest empty states can be too high.", "These states are calculated without spin–orbit coupling, which would split Ba 5p.", "The remaining notes are on the crystal's structure and ground state.", "In our tests on oxides, the gap in r²SCAN with a U missed measured ones by 0.5 eV on average, and was about as often too wide as too narrow.", "r²SCAN+U can choose the wrong magnetic order, or give one to a crystal that really has none."], "structure": {"cell": {"a": 5.537, "b": 27.493, "c": 3.899}, "sites": [["Ba", "2a", 0, 0, 0], ["La", "4i", 0, 0.1997, 0], ["La", "4i", 0, 0.3969, 0], ["Cr", "4j", 0, 0.101, 0.5], ["Cr", "4j", 0, 0.2994, 0.5], ["Ti", "2c", 0.5, 0, 0.5], ["O", "2b", 0.5, 0, 0], ["O", "4f", 0.25, 0.25, 0.5], ["O", "4i", 0, 0.1049, 0], ["O", "4i", 0, 0.3004, 0], ["O", "8q", 0.2375, 0.4478, 0.5], ["O", "8q", 0.2498, 0.3492, 0.5]], "relaxed_in": "r²SCAN+U (U = 1 eV on Cr and 1.4 eV on Ti)", "starting_structure": "a calculated one from the Materials Project"}, "values": {"filled_shells": {"Ba 5p": {"electrons_per_atom": 5.9, "centre_eV": -11.46, "lower_mark_eV": -11.7, "upper_mark_eV": -9.3}, "La 5d": {"electrons_per_atom": 1.1, "centre_eV": -3.76, "lower_mark_eV": -5.4, "upper_mark_eV": -1.3}, "La 4f": {"electrons_per_atom": 0.2, "centre_eV": -2.68, "lower_mark_eV": -4.8, "upper_mark_eV": -0.8}, "Cr 3d": {"electrons_per_atom": 4.1, "centre_eV": -2.49, "lower_mark_eV": -5.1, "upper_mark_eV": -0.2}, "Ti 3d": {"electrons_per_atom": 1.9, "centre_eV": -4.49, "lower_mark_eV": -5.6, "upper_mark_eV": -2.4}, "O 2p": {"electrons_per_atom": 5.0, "centre_eV": -3.42, "lower_mark_eV": -5.3, "upper_mark_eV": -1.5}}, "shares_within_0.3_eV_of_the_valence_band_top_percent": {"Cr 3d": 60, "O 2p": 34, "La 5d": 3, "La 4f": 1, "the rest": 2}, "shares_within_0.3_eV_of_the_conduction_band_bottom_percent": {"Ti 3d": 74, "O 2p": 11, "Cr 3d": 4, "La 5d": 4, "La 4f": 4, "Ba 5d": 1, "the rest": 1}, "shares_of_the_highest_filled_state_percent": {"Cr 3d": 59, "O 2p": 35, "La 5d": 3, "La 4f": 2, "the rest": 2}, "shares_of_the_lowest_empty_state_percent": {"Ti 3d": 76, "O 2p": 11, "Cr 3d": 4, "La 5d": 4, "La 4f": 3, "Ba 5d": 1, "the rest": 1}}, "ground_state": {"method": "r²SCAN+U", "program": "our DFT code", "energy_above_hull_meV_per_atom": 29, "magnetic_order": "antiferromagnetic"}, "notes_on_the_results": {"notes": ["The highest energy at which Ba 5p holds most of the states is −11.20 eV, and the next band begins 4.80 eV above that."]}, "run_times": {"this_property": ["Our DFT code, r²SCAN+U single point with density of states, 2 runs (50 atoms, 100 k-points, 700-point k-mesh for the density of states, spin-polarised): 5.4 to 5.8 min each on 16 vCPUs (AMD EPYC).", "Of these, the runs added for the analysis of the shells (methods run: r²SCAN+U) used 93 vCPU-minutes.", "Of these, the runs added for the analysis of the band edges (methods run: r²SCAN+U) used 87 vCPU-minutes.", "A calculation may also rest on runs that weren't added for it."]}}